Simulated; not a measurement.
{"formula": "ZrPdZn2", "space_group": "P2_1/m", "property": "relaxed structure and formation energy", "method": {"name": "r²SCAN", "program": "dft", "known_error": "On alloys and other crystals with few anions or none in our tests, it missed measured formation enthalpies by 0.05 eV per atom and volumes by 1.5% on average. Its competing phases and elements may have used any of our builds. Put on one zero, their energies agreed within 0.13 meV per atom in nine of ten, but about one magnetic run in fifty ended in another state."}, "notes": ["The hull is built from a list of measured and predicted phases of these elements, in the same method. Most of those were relaxed by a learned potential and then loosely by DFT, which in a few left the potential's cell as it was.", "In our tests the cohesive energies of 22 transition metals missed by 0.4 eV per atom on average, and a compound carries its elements' errors in proportion.", "The states at the Fermi level are averaged over about 0.1 eV.", "The formation energy is relative to ω-Zr (lower in r²SCAN than its usual form), fcc Pd (ferromagnetic in r²SCAN, unlike the real metal; the moments lower that metal by about 10 meV per Pd atom) and hcp Zn.", "Our list of phases has no other structure of this formula, so none was compared."], "structure": {"cell": {"a": 4.304, "b": 6.506, "c": 5.148, "beta": 114.35}, "sites": [["Zr", "2e", 0.0844, 0.25, 0.1679], ["Pd", "2e", 0.7949, 0.25, 0.5872], ["Zn", "4f", 0.3751, 0.0559, 0.749]], "relaxed_in": "r²SCAN", "before_relaxation": {"source": "a calculated one from the Alexandria database", "space_group": "P2_1/m", "cell": {"a": 4.338, "b": 6.579, "c": 5.163, "beta": 113.51}, "sites": [["Zr", "2e", 0.086, 0.25, 0.1682], ["Pd", "2e", 0.7976, 0.25, 0.5866], ["Zn", "4f", 0.376, 0.0557, 0.749]]}}, "values": {"formation_energy_eV_per_atom": -0.468, "energy_above_hull_meV_per_atom": 52, "cohesive_energy_eV_per_atom": 3.65, "band_gap_eV": 0.0, "states_at_fermi_level_per_eV_per_atom": 0.73, "unenhanced_sommerfeld_coefficient_mJ_per_K2_per_mol_of_atoms": 1.71, "density_g_per_cm3": 8.3, "volume_Å3_per_atom": 16.42, "magnetic_order": "none", "dimensions_of_bonding": 3, "is_polar": false, "nearest_neighbours_Å": {"Zn–Zn": 2.46, "Pd–Zn": 2.54, "Zr–Pd": 2.72}, "neighbours": {"Zr": "3 Pd (1 at 2.72, 1 at 2.90 and 1 at 2.93 Å), 10 Zn at 2.96 to 3.18 Å and 2 Zr at 3.61 Å [2 more Pd at 3.45 Å]", "Pd": "6 Zn (2 at 2.54 and 4 at 2.61 Å) and 3 Zr (1 at 2.72, 1 at 2.90 and 1 at 2.93 Å)", "Zn": "2 Zn at 2.46 and 2.53 Å, 3 Pd (1 at 2.54 and 2 at 2.61 Å) and 5 Zr at 2.96 to 3.18 Å"}, "shortest_distances_of_other_pairs_Å": {"Pd–Pd": 3.98}, "lowest_mixture_of_other_formulas": [{"formula": "ZrZn2", "space_group": "Fd-3m", "share_of_atoms": 0.5, "formation_energy_eV_per_atom": -0.374, "structure_is_from": "the Materials Project"}, {"formula": "ZrPd2Zn", "space_group": "Pmmn", "share_of_atoms": 0.333, "formation_energy_eV_per_atom": -0.7, "structure_is_from": "OQMD"}, {"formula": "PdZn", "space_group": "P4/mmm", "share_of_atoms": 0.167, "formation_energy_eV_per_atom": -0.596, "structure_is_from": "the Materials Project"}], "energy_above_that_mixture_meV_per_atom": 52}, "notes_on_the_results": {"notes": ["DFT reaches this structure both by itself and after a learned potential has taken the relaxation's first steps. No distortion of lower symmetry was looked for, except any that an order of spins or orbitals brings, so the crystal may be unstable against one.", "The crystal's structure is within 0.1 Å of space group Cmcm.", "No lower state came from starting with parallel or opposed spins."]}, "run_times": {"relaxation_and_ground_state": ["The learned potential PET-MAD, first guess at the structure, which DFT may not use (8 atoms): 12 s on 4 vCPUs (AMD EPYC).", "r²SCAN single point, 10 runs (8 atoms): from 12 s (252 k-points, light settings) to 53 s (280 k-points, spin-polarised, light settings) on 4 vCPUs (Intel Xeon), summing to 4.2 min.", "r²SCAN single point, 4 runs (16 atoms, spin-polarised, light settings): from 19 s (144 k-points) to 26 s (126 k-points) on 16 vCPUs (Intel Xeon), summing to 91 s.", "r²SCAN relaxation, 2 runs (8 atoms): 17 s (280 k-points, 9 steps) and 44 s (720 k-points, 8 steps) on 16 vCPUs (Intel Xeon).", "r²SCAN relaxation (8 atoms, 96 k-points, 4 steps): 15 s on 4 vCPUs (Intel Xeon).", "r²SCAN single point with band energies (8 atoms, 350 k-points, bands at 480 k-points): 15 s on 16 vCPUs (Intel Xeon).", "Together these used 63 vCPU-minutes."]}}